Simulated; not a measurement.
{"formula": "RaNi2(AsO4)2", "space_group": "R-3", "property": "relaxed structure and formation energy", "method": {"name": "r²SCAN+U (U = 2.4 eV on Ni)", "program": "dft", "known_error": "On oxides and halides with a U in our tests, it missed measured formation enthalpies by 0.03 eV per atom and volumes by 1% on average."}, "notes": ["DFT took every step of the relaxation. No distortion of lower symmetry was looked for, except any that an order of spins or orbitals brings, so the crystal may be unstable against one.", "The values with spin–orbit coupling rest on a further run, with no atom moved and the spins started along c. All the others leave it out.", "The hull is built from a list of measured and predicted phases of these elements, in the same method. Most of those were relaxed by a learned potential and then loosely by DFT, which in a few left the potential's cell as it was.", "The energies of the metals with a U, and of O₂, F₂ and Cl₂, each have a shift that is fitted to measured formation enthalpies.", "A label such as O1 counts that element's sites, in the structure's order.", "The formation energy is relative to bcc Ra, Ni's fitted energy, black As (not its usual form) and O₂'s fitted energy.", "Our list of phases has no other structure of this formula, so none was compared.", "Nearly all the compounds of Ra from which the hull is built are copies of like elements' compounds, so a missing competing phase is likelier than usual.", "Radium has no stable isotope, so this crystal is radioactive.", "Its gap is called direct or indirect in the zone of the magnetic cell, which is twice as large as the crystal's primitive cell and folds its bands.", "In our tests on oxides of divalent Mn or Ni, the gap in r²SCAN with a U was mostly too narrow, by up to 1.8 eV.", "r²SCAN+U can choose the wrong magnetic order, or give one to a crystal that really has none."], "structure": {"cell": {"a": 4.976, "c": 24.39}, "sites": [["Ra", "3a", 0, 0, 0], ["Ni", "6c", 0, 0, 0.1684], ["As", "6c", 0, 0, 0.4293], ["O", "6c", 0, 0, 0.361], ["O", "18f", -0.0023, 0.341, 0.7841]], "relaxed_in": "r²SCAN+U (U = 2.4 eV on Ni)", "before_relaxation": {"source": "a guess, made by putting other elements into another crystal's structure, with its cell estimated from like compounds, by learned potentials and a fit to DFT's volumes", "space_group": "R-3", "cell": {"a": 4.962, "c": 24.046}, "sites": [["Ra", "3a", 0, 0, 0], ["Ni", "6c", 0, 0, 0.1686], ["As", "6c", 0, 0, 0.4274], ["O", "6c", 0, 0, 0.3575], ["O", "18f", 0.0026, 0.342, 0.7828]]}}, "values": {"formation_energy_eV_per_atom": -1.836, "energy_above_hull_meV_per_atom": 0, "band_gap_eV": 3.7, "gap_is_direct": true, "least_direct_gap_eV": 3.7, "density_g_per_cm3": 5.92, "volume_Å3_per_atom": 13.41, "magnetic_order": "antiferromagnetic", "kind_of_order_is_decided_in_this_method": true, "net_moment_μB_per_formula_unit": 0.0, "formation_energy_with_spin_orbit_eV_per_atom": -1.834, "band_gap_with_spin_orbit_eV": 3.69, "dimensions_of_bonding": 3, "is_polar": false, "nearest_neighbours_Å": {"As–O": 1.66, "Ni–O": 2.06, "Ra–O": 2.95}, "neighbours": {"Ra": "12 O (6 at 2.95 and 6 at 3.30 Å)", "Ni": "6 O at 2.06 Å [NiO₆ octahedron]", "As": "4 O (1 at 1.66 and 3 at 1.71 Å) [AsO₄ tetrahedron]", "O1": "1 As at 1.66 Å and 3 Ra at 2.95 Å", "O2": "1 As at 1.71 Å, 2 Ni at 2.06 Å and 1 Ra at 3.30 Å"}, "shortest_distances_of_other_pairs_Å": {"Ni–Ni": 2.87}, "lowest_mixture_of_other_formulas": [{"formula": "Ni3(AsO4)2", "space_group": "Cmce", "share_of_atoms": 0.667, "formation_energy_eV_per_atom": -1.414, "structure_is_from": "the Materials Project"}, {"formula": "Ra3(AsO4)2", "space_group": "R-3m", "share_of_atoms": 0.333, "formation_energy_eV_per_atom": -2.546, "structure_is_by_analogy": true}], "energy_above_that_mixture_meV_per_atom": -44}, "notes_on_the_results": {"notes": ["Through its 12 O, Ra shares faces with 2 Ni, edges with 6 Ra and 6 As, and corners with 6 Ni. Through its 6 O, Ni shares a face with 1 Ra, edges with 3 Ni, and corners with 3 Ra and 6 As. Through its 4 O, As shares edges with 3 Ra, and corners with 6 Ni.", "The relaxed crystal is itself among the listed phases, one built by analogy with a form of BaNi₂As₂O₈.", "Occupations of the d shells' natural orbitals, out of 1 for each spin, with U = 2.4 eV on Ni: Ni, majority 1.00 × 3, 0.99 × 2 and minority 1.00 × 3, 0.13 × 2."]}, "run_times": {"relaxation_and_ground_state": ["r²SCAN+U single point, 6 runs: from 6 s (13 atoms, 32 k-points, light settings) to 43 s (26 atoms, 16 k-points, spin-polarised, light settings) on 4 vCPUs (Intel Xeon), summing to 2.9 min.", "r²SCAN+U single point, 6 runs (spin-polarised): from 7 s (26 atoms, 16 k-points, light settings) to 3.4 min (26 atoms, 128 k-points) on 16 vCPUs, summing to 4.4 min.", "r²SCAN+U relaxation (13 atoms, 64 k-points, spin-polarised, 7 steps): 27 s on 16 vCPUs (AMD EPYC).", "r²SCAN+U single point with band energies, 3 runs (26 atoms, spin-polarised): from 18 s (16 k-points, bands at 11 k-points) to 85 s (128 k-points, bands at 116 k-points) on 16 vCPUs (AMD EPYC), summing to 2.7 min.", "r²SCAN+U+SOC single point with band energies (26 atoms, 16 k-points, bands at 11 k-points): 4.1 min on 16 vCPUs (Intel Xeon).", "Together these used 3.3 vCPU-hours."]}}